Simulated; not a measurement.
{"formula": "Y6Ag5Zn", "space_group": "Cmmm", "property": "electric field gradients and quadrupole couplings", "method": {"name": "r²SCAN", "program": "dft", "known_error": "In our tests on 74 crystals, 83 quadrupole couplings of various elements lay typically 10% from the measured ones, and within 25% four times in five, though small ones can be far off."}, "notes": ["The gradients are for atoms at rest. Vzz is the tensor's principal value of largest size. A coupling is the size of eQVzz/h, for the isotope's tabulated quadrupole moment Q (Stone, IAEA, INDC(NDS)-0833, 2021). A site's number counts its element's sites in the structure's order."], "caution": "Some of these results are doubtful; see the notes after them.", "values": {"sites": {"Y1": {"Vzz_1e21_V_per_m2": -0.46, "asymmetry": 0.45}, "Y2": {"Vzz_1e21_V_per_m2": null}, "Ag1": {"Vzz_1e21_V_per_m2": -1.38, "asymmetry": 0.74}, "Ag2": {"Vzz_1e21_V_per_m2": -0.35, "asymmetry": 0.94}, "Ag3": {"Vzz_1e21_V_per_m2": 0.6, "asymmetry": 0.7}, "Zn": {"Vzz_1e21_V_per_m2": 0.48, "asymmetry": 0.98, "isotope": "67Zn", "quadrupole_coupling_size_MHz": 1.42, "highest_NQR_line_MHz": 0.377}}}, "structure": {"cell": {"a": 5.12, "b": 15.356, "c": 7.215}, "sites": [["Y", "4k", 0, 0, 0.2514], ["Y", "8n", 0, 0.3342, 0.2511], ["Ag", "2b", 0.5, 0, 0], ["Ag", "4i", 0, 0.1677, 0], ["Ag", "4j", 0, 0.1642, 0.5], ["Zn", "2c", 0.5, 0, 0.5]], "relaxed_in": "r²SCAN", "starting_structure": "a calculated one from the Alexandria database"}, "ground_state": {"method": "r²SCAN", "program": "dft", "energy_above_hull_meV_per_atom": 2, "magnetic_order": "none"}, "notes_on_the_results": {"notes": ["In 10²¹ V/m², Vzz comes out as +0.27 (asymmetry 0.65) at Y2. That isn't given as a value, since it changes much with the k-points.", "At Y1, Ag1, Ag2 and Ag3, a coarser mesh of k-points may change the gradient by up to a quarter, or by 0.04 × 10²¹ V/m² where it is small.", "Where the asymmetry is near 1, Vzz's sign and axis say little."]}, "run_times": {"this_property": ["r²SCAN single point with electric field gradients, 2 runs (12 atoms): 12 s (320 k-points) and 20 s (648 k-points) on 16 vCPUs (AMD EPYC)."]}}